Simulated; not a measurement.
{"formula": "Sn2P2Se6", "space_group": "P2_1/c", "property": "point defect", "of": {"defect": "Se vacancy", "site": ["Se", "4e", 0.1048, 0.1881, 0.9412]}, "method": {"name": "DD-RSH-CAM supercell at one k-point, with the atoms held where r²SCAN+rVV10 left them after a search in PBEsol, and corrected for its size", "program": "VASP 6.6.1, with our DFT code for the band gap and the permittivities, and pydefect 0.10.1 for the correction", "known_error": "Seven anion vacancies' levels were 0.2 eV from measured ones on average."}, "notes": ["Only the nearest neighbours are listed, so longer bonds may be left out.", "The remaining notes are on the crystal's structure and ground state.", "The gap in r²SCAN+rVV10 is typically 20 to 30% too narrow, by our tests."], "caution": "Some of these results are doubtful; see the notes after them.", "structure": {"cell": {"a": 6.852, "b": 7.673, "c": 11.909, "beta": 124.36}, "sites": [["Sn", "4e", 0.2482, 0.128, 0.2891], ["P", "4e", 0.1224, 0.6062, 0.0673], ["Se", "4e", 0.1048, 0.1881, 0.9412], ["Se", "4e", 0.2912, 0.6985, 0.9646], ["Se", "4e", 0.3783, 0.0065, 0.7669]], "relaxed_in": "r²SCAN+rVV10", "starting_structure": "a measured one from the Crystallography Open Database"}, "values": {"host_band_gap_eV": 1.72, "stable_charges": [2, 0, -2], "transition_levels": [{"charges": "+2/0", "above_valence_band_eV": 0.27, "below_conduction_band_eV": 1.45}, {"charges": "0/-2", "above_valence_band_eV": 1.55, "below_conduction_band_eV": 0.17}]}, "ground_state": {"method": "r²SCAN+rVV10", "program": "our DFT code", "energy_above_hull_meV_per_atom": 12, "magnetic_order": "none"}, "notes_on_the_results": {"notes": ["Charges from +2 to −2 were calculated, in a supercell of 60 atoms whose images lie 10.3 Å apart. There, at one mean-value k-point, away from Γ, VASP relaxed twelve defect structures with PBEsol, and then, with r²SCAN+rVV10, the best at each charge that the defect held. A relaxation stops, often at its first step in the second functional, once it is predicted to gain under 4 meV more in the first or 8 meV in the second, and that gain is counted. One that runs out of steps may have up to 50 meV left. The size correction (after Kumagai and Oba) uses a static permittivity of 29 to 60 by axis. Of three sites it is on the one that is lowest at a charge of 0, by 0.09 and 0.33 eV in PBEsol. Its other charges were started only there, and on another site its levels may differ.", "VASP then ran DD-RSH-CAM on five of the defect's structures and on the perfect cell, with the atoms held. Those are the states that were stable in r²SCAN or might become so, and the hybrid hasn't tested any other charge. The valence-band top is the perfect cell's highest level, moved by r²SCAN's step from its k-point to the true top, and the gap of 1.7 eV is DD-RSH-CAM's by our DFT code. These values leave out spin–orbit coupling, which narrows the ground state's gap by 0.03 eV. DD-RSH-CAM's share of exact exchange falls from 100% at short range to 10% at long range, which is the inverse of the crystal's electronic permittivity, and is half way between at 0.4 Å.", "As the Fermi level rises through the gap, the defect's charge goes from +2 to 0, then −2. (+2/0) lies 0.27 eV above the valence-band top and 1.45 eV below the conduction-band bottom. It takes more than one electron at once (negative U), and there the charge +1 lies 0.29 eV higher. (0/−2) lies 1.55 eV above the valence-band top and 0.17 eV below the conduction-band bottom. It takes more than one electron at once (negative U), and there the charge −1 lies 0.35 eV higher.", "Counting from the valence-band top, the study from r²SCAN+rVV10's energies, in HSE06's gap of 1.7 eV, has (+2/0) at 0.13 eV; (0/−2) at 1.38 eV. That puts (+2/0) 1.58 eV and (0/−2) 0.33 eV below HSE06's conduction-band bottom.", "At a charge of 0, its nearest P (at first 2.18 Å away) moves about 0.35 Å inwards, and one Se and one Sn have formed a bond of 2.97 Å. At a charge of −2, one P atom nearby moves 1.0 Å towards the site, and then has 1 P at 2.20 Å and 1 Se at 2.26 Å. At a charge of +2, one P atom nearby moves 1.1 Å away from the site, and then has 3 Se at 2.14 to 2.34 Å and 1 P at 2.17 Å, and 6 atoms have between them formed 1 P–Se bond of 2.34 Å and 2 Se–Sn bonds of 2.90 to 3.11 Å.", "That near the valence-band top, and at so high a charge, (+2/0) may not lie in the gap at all, given the error of the correction for the cell's size. That near the conduction-band bottom, and at so high a charge, (0/−2) may not lie in the gap at all, given the error of the correction for the cell's size.", "Another form of this crystal is 2 meV per atom lower, so this one may be unstable to a distortion that this supercell can't hold."]}, "run_times": {"this_property": ["Our DFT code, r²SCAN DFPT permittivity and Born charges with their ground state (20 atoms, 36 k-points, further k-points of its own for the field's response): 3.1 min on 16 vCPUs (AMD EPYC).", "Our DFT code, RPA@r²SCAN dielectric matrix at one q-point with its ground state (20 atoms, 2 k-points, 2,156 empty bands, 100 eV screening cutoff): 2.0 min on 16 vCPUs (AMD EPYC).", "Our DFT code, DD-RSH-CAM single point (20 atoms, 36 k-points): 2.5 min on 32 vCPUs (AMD EPYC).", "Our DFT code, DD-RSH-CAM's screened stand-in single point with band energies (20 atoms, 36 k-points, bands at 6 k-points): 6.6 min on 32 vCPUs (AMD EPYC).", "Our DFT code, r²SCAN single point (20 atoms, 24 k-points): 20 s on 4 vCPUs (AMD EPYC).", "Our DFT code, r²SCAN single point (20 atoms, 72 k-points): 13 s on 16 vCPUs (AMD EPYC).", "Our DFT code, r²SCAN single point with band energies, 3 runs (20 atoms, 24 k-points): from 14 s (bands at 44 k-points) to 22 s (bands at 71 k-points) on 16 vCPUs (AMD EPYC), summing to 52 s.", "Our DFT code, HSE06 single point with band energies (20 atoms, 36 k-points, bands at 6 k-points): 5.8 min on 32 vCPUs (AMD EPYC).", "Our DFT code, r²SCAN single point with band energies (20 atoms, 36 k-points, bands at 4 k-points): 24 s on 4 vCPUs (AMD EPYC).", "Our DFT code, r²SCAN DFPT Γ-point phonons, permittivity and Born charges with their ground state (20 atoms, 36 k-points, further k-points of its own for the field's response): 3.4 min on 16 vCPUs (AMD EPYC).", "Our DFT code, r²SCAN DFPT Γ-point phonons with their ground state (20 atoms, 120 k-points): 3.2 min on 16 vCPUs (AMD EPYC).", "pydefect, finite-size charge corrections, 16 runs: 2 to 3 s each on 4 vCPUs (AMD EPYC), summing to 35 s.", "Its runs, timed or not, include those on the perfect crystal, and the semilocal search for the defect's structures."]}}